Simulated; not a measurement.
{"formula": "V3Sb", "space_group": "Pm-3n", "property": "phonon-limited electrical resistivity", "method": {"name": "Harmonic phonons and their coupling to the electrons by linear response in r²SCAN, without spin–orbit coupling, and then the Boltzmann equation, whose result our own script scales to the converged plasma energy", "program": "dft", "known_error": "In our tests it gave 0.35 to 1.6 times the measured resistivities of 37 compounds, and typically 0.85 times."}, "notes": ["The mesh of phonons stands for a supercell 15 Å wide. The electrons' smearing of 0.4 eV, with which the phonons were calculated, can hide a weak charge-density wave. For the sums over the Fermi surface, the phonons and their coupling were interpolated onto a much denser mesh.", "The wire is a square one along an edge of the cubic cell, whose walls scatter every electron diffusely. Wires in other directions may differ: in our two tests on cubic metals, they gave up to 7% more in NiAl, and about twice as much in ReO₃.", "In our tests on 20 superconductors, λ in r²SCAN was typically 1.5 times the value inferred from experiment."], "structure": {"cell": {"a": 4.905}, "sites": [["V", "6c", 0.25, 0, 0.5], ["Sb", "2a", 0, 0, 0]], "relaxed_in": "r²SCAN", "starting_structure": "a measured one from the Crystallography Open Database"}, "values": {"resistivity_300K_microohm_cm": 130, "resistivity_rise_300K_percent_per_K": 0.39, "resistivity_77K_microohm_cm": 13, "resistivity_of_8nm_wire_along_best_of_three_axes_300K_microohm_cm": 160, "current_weighted_mean_free_path_300K_nm": 3.1, "drude_lifetime_300K_fs": 12, "electronic_thermal_conductivity_by_wiedemann_franz_300K_W_per_m_K": 5.9, "plasma_energy_eV": 1.8, "root_mean_square_fermi_speed_1e6_m_per_s": 0.2, "states_of_both_spins_at_fermi_level_per_eV_per_atom": 0.46, "electron_phonon_coupling_lambda": 0.47, "transport_electron_phonon_coupling": 0.44, "phonon_energy_below_which_half_of_the_transport_coupling_lies_meV": 29, "phonon_energy_below_which_half_of_the_resistivity_at_77K_lies_meV": 24}, "ground_state": {"method": "r²SCAN", "program": "dft", "energy_above_hull_meV_per_atom": 0, "magnetic_order": "none"}, "notes_on_the_results": {"notes": ["In μΩ cm, the resistivity is 1207 times the transport coupling, λ_tr, over the square of the plasma energy in eV, times 0.92 for how fully 300 K excites the phonons, and times 0.84 for the rest: the current favours the states that scatter least, and the bands change within kT of the Fermi level. The rise with temperature and the value at 77 K are by Ziman's formula, which at 77 K lay 10 to 80% above the full Boltzmann equation in our tests.", "The mean free path isn't scaled to the converged plasma energy, and its convergence with the mesh for the Fermi surface wasn't checked. With an eighth of the points on the mesh for the Fermi surface, the resistivity comes out 2% higher, and the wire's differs by 7%. The density of states on the mesh for the Fermi surface is 5% below the converged one, so λ is probably about as much too low. The figure that is given for the states at the Fermi level is the converged one, and not the mesh's. The phonons' own mesh wasn't refined. The phonons were calculated directly at none of the wavevectors that would double the primitive cell, so an instability there could be missed."]}, "run_times": {"this_property": ["r²SCAN single point, 2 runs (8 atoms): 4 s (5×5×5 k-mesh) and 5 s (686 k-points) on 4 vCPUs (Intel Xeon).", "r²SCAN relaxation (8 atoms, 256 k-points, 4 steps): 9 s on 4 vCPUs (Intel Xeon Platinum 8259CL).", "r²SCAN relaxation (8 atoms, 500 k-points, 2 steps): 11 s on 16 vCPUs (Intel Xeon).", "r²SCAN DFPT electron–phonon coupling with its ground state, Boltzmann resistivity and Eliashberg equations (8 atoms, 6×6×6 k-mesh, 3×3×3 q-mesh, 18×18×18 fine k- and q-mesh): 54 min on 16 vCPUs (AMD EPYC).", "Together these used 14 vCPU-hours."]}}